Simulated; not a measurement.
{"title": "On β-ZrF₄(100) with one added ZrF₄ unit, one Zr atom takes 4 CH₃COO in exchange for the surface's halide", "sort": "ligand exchange", "process": "A model of a step in thermal atomic layer etching. Materials and reagents are varied systematically, so this pair needn't be a known or workable etch.", "surface": "β-ZrF₄(100) with one added ZrF₄ unit. The reacting atom is the added Zr. As prepared it has 6 F as neighbours, of which 2 F are terminal. But the starting surface here is a rebuilt form that a search found, 0.06 eV below the prepared one in r²SCAN+rVV10, in which the Zr atom has 6 F as neighbours.", "notation": "Each energy is that of its equation's right side less the left, so it's negative where energy is released. What isn't in square brackets is a gas.", "series": [{"series": "On fluorides and fluorinated surfaces, a metal atom takes 4 CH₃COO in exchange for the surface's halide", "what_changes": "the surface", "here": "β-ZrF₄(100) with one added ZrF₄ unit"}, {"series": "On β-ZrF₄(100) with one added ZrF₄ unit, one Zr atom takes 4 of an anionic ligand in exchange for the surface's halide", "what_changes": "the ligand", "here": "CH₃COO"}, {"series": "On β-ZrF₄(100) with one added ZrF₄ unit, one Zr atom takes one CH₃COO after another", "what_changes": "their number", "here": 4}, {"series": "On fluorides and fluorinated surfaces, a metal atom takes as many CH₃COO as its valence", "what_changes": "the surface", "here": "β-ZrF₄(100) with one added ZrF₄ unit"}], "method": {"slab": "The slab was cut from the crystal, at r²SCAN+rVV10's lattice, as a stoichiometric and nonpolar one whose ending the learned potential PET-MAD chose. Both its sides were relaxed in r²SCAN+rVV10 before its lowest atoms were held. One formula unit was then put on top, in the lowest place that the potential found, as a model of a rough surface. A search with that potential then led to a lower form of its top, which DFT confirmed and relaxed. For this record DFT relaxed all but the 54 held atoms of the slab's 165 (Zr₃₃F₁₃₂), in a periodic cell of 12.59 by 12.59 Å at 75° (1.54 nm²) that is 35 Å high.", "dft": "Plane-wave PAW DFT in our DFT code, with a cutoff of 570 eV (around which the plane waves fade out), the Γ point alone, Gaussian smearing of 0.02 eV and a dipole correction. Each gas is one molecule in a box, at the same cutoff. Structures were converged on r²SCAN+rVV10's own forces, to 0.03 eV/Å unless a doubt says otherwise, by our optimiser, in which a learned potential only chooses the next point. Each energy is then a single point with a search for lower electronic states, magnetic ones included. The values in HSE06-D3(BJ), rev-vdW-DF2, RPBE and ωB97M-V are such single points on r²SCAN+rVV10's structures, and not those methods' own minima or saddles. RPBE has no dispersion term, so can put a state that dispersion binds, as it does a large adsorbed molecule, far too high.", "search": "Each changed surface was searched with the potential PET-MAD-S 1.6, learned from r²SCAN without spin, with D3(BJ) added, in 480 relaxations from random starts, short hot dynamics, ligands placed anew and hops of anions. Only forms in which every ligand is whole and bonded to the reacting atom, and no other metal atom has moved by over 1.6 Å, were counted. Those counts include a deeper search, from new starts and with more moves of anions, for the surface with 3 CH₃COO on its Zr atom and 3 F fewer, the surface with 4 CH₃COO on its Zr atom and 4 F fewer and the surface without its Zr atom and 4 F. The vacancy was also searched without the limit on moves, which gained 0.1 eV at most. More starts were then made from these states' forms and their relatives' (with other ligands, or more or fewer, on this slab or a like one), and most were first relaxed and ranked with a second learned potential. Such a start led DFT to the given form of [the starting surface]. This record's counts and times leave out that ranking, and the starts that weren't kept. Molecules' shapes and spins were searched with the learned potential OrbMol-v2. DFT relaxed the lowest one or few of each, and its own lowest is given. A lower form may exist.", "crystal": "The bulk crystal is ZrF₄ in the space group C2/c, relaxed in r²SCAN+rVV10, with a 3×3×4 mesh of k-points."}, "known_errors": ["This sort missed our check against the temperatures at which chlorosilanes and TiCl₄ begin to etch fluoride powders, which tests only an order. Over 17 cases, the energy of an atom's whole removal from one flat face in r²SCAN+rVV10 put 28 of 38 like pairs (74%) in the measured order, where the mark was 75% and chance gives 50%. Those cases rest on seven slabs, and no other ligand or sort of surface was tested.", "A search with twice the effort and another seed led DFT to a form of one of the changed surfaces over 0.1 eV lower in 11 of 46 repeated cases (by up to 1.33 eV). Those repeats were made without any deeper search. On halides, slabs with 1.5 to 2.1 times the atoms changed 12 cases' energies by 0.076 eV on average (2.1% of their mean size), and by at most 0.22. VASP, on the same structures and where it found the same total moments, changed 26 cases' energies by 0.035 eV on average (1.3% of their mean size), and by at most 0.18. A finer k-mesh changed 24 cases' energies by 0.007 eV on average (0.2% of their mean size), and by at most 0.08.", "With two or more ligands on the atom, one search alone can miss a far lower form. ", "Molecules and crystals passed our check of the changes between like cases, against measured or tabulated enthalpies, which include the vibrations that these energies lack. r²SCAN+rVV10's mean errors, with their shares of the enthalpies' mean size, were 0.17 eV (5%) for 19 sublimations of halides, 0.10 eV (9%) for 13 gaseous dimers and adducts, 0.31 eV (33%) for 9 gas reactions that each exchange two to four F for Cl (half of it from InF₃ alone) and 0.33 eV (35%) for 4 reactions that form gaseous acetylacetonates. In the first two groups its values mostly lie above the enthalpies. On r²SCAN+rVV10's structures the four shares were 4, 8, 50 and 52% in HSE06-D3(BJ); 11, 10, 39 and 46% in rev-vdW-DF2; 43, 42, 41 and 53% in RPBE; 4, 5, 35 and 24% in ωB97M-V.", "Energies are electronic ones, extrapolated to no smearing, with no zero-point, thermal or entropy terms and no spin–orbit coupling. They hold for this slab and coverage, and the slab's size wasn't varied for this case.", "These are differences between minima. No barrier was calculated, nor any decomposition of the ligands, and each gas is the one written molecule, though some would condense or form larger ones."], "doubts": ["Some of these results are doubtful; see the notes after them."], "values": [{"quantity": "energy to take up the last ligand from its acid", "definition": "[the surface with 3 CH₃COO on its Zr atom and 3 F fewer] + CH₃COOH → [the surface with 4 CH₃COO on its Zr atom and 4 F fewer] + HF", "eV": {"r²SCAN+rVV10": 0.04, "HSE06-D3(BJ)": 0.19, "rev-vdW-DF2": 0.18, "RPBE": 0.8, "ωB97M-V": 0.05}, "agreement": "The 4 methods with dispersion agree on the sign, and span 0.15 eV. RPBE, without dispersion, has the same sign as r²SCAN+rVV10."}, {"quantity": "energy for the atom to leave with its ligands", "definition": "[the surface with 4 CH₃COO on its Zr atom and 4 F fewer] → [the surface without its Zr atom and 4 F] + Zr(CH₃COO)₄", "eV": {"r²SCAN+rVV10": 3.8, "HSE06-D3(BJ)": 3.36, "rev-vdW-DF2": 2.93, "RPBE": -0.18, "ωB97M-V": 3.93}, "agreement": "The 4 methods with dispersion agree on the sign, and span 1.00 eV, or 26% of r²SCAN+rVV10's value. RPBE, without dispersion, has the opposite sign to r²SCAN+rVV10."}, {"quantity": "energy for the atom to leave as its plain halide", "definition": "[the starting surface] → [the surface without its Zr atom and 4 F] + ZrF₄", "eV": {"r²SCAN+rVV10": 2.1, "HSE06-D3(BJ)": 1.54, "rev-vdW-DF2": 1.21, "RPBE": -0.87, "ωB97M-V": 2.12}, "agreement": "The 4 methods with dispersion agree on the sign, and span 0.91 eV, or 43% of r²SCAN+rVV10's value. RPBE, without dispersion, has the opposite sign to r²SCAN+rVV10."}, {"quantity": "energy of the whole removal from this site", "definition": "[the starting surface] + 4 CH₃COOH → [the surface without its Zr atom and 4 F] + Zr(CH₃COO)₄ + 4 HF", "eV": {"r²SCAN+rVV10": 2.47, "HSE06-D3(BJ)": 2.04, "rev-vdW-DF2": 1.87, "RPBE": 0.67, "ωB97M-V": 2.45}, "agreement": "The 4 methods with dispersion agree on the sign, and span 0.60 eV, or 24% of r²SCAN+rVV10's value. RPBE, without dispersion, has the same sign as r²SCAN+rVV10."}, {"quantity": "energy of the whole removal from the bulk crystal", "definition": "[one Zr atom's share of the bulk crystal] + 4 CH₃COOH → Zr(CH₃COO)₄ + 4 HF", "eV": {"r²SCAN+rVV10": 2.97, "HSE06-D3(BJ)": 2.79, "rev-vdW-DF2": 2.55, "RPBE": 1.91, "ωB97M-V": 2.95}, "agreement": "The 4 methods with dispersion agree on the sign, and span 0.42 eV, or 14% of r²SCAN+rVV10's value. RPBE, without dispersion, has the same sign as r²SCAN+rVV10."}], "notes": ["HSE06-D3(BJ), rev-vdW-DF2 and above all RPBE put the prepared surface below the rebuilt one, which shifts their values wherever only one side is rebuilt.", "In the search for the surface with 4 CH₃COO on its Zr atom and 4 F fewer, the learned potential met a form 0.15 eV below its own lowest, in which a ligand was no longer bonded to the reacting atom, and which DFT didn't calculate. That form was passed over, so the state may be metastable."], "states": {"about": "All of these are r²SCAN+rVV10's, unless a key names another method. An atom's number is its place in the cell, and a bonded neighbour is any atom within about 1.3 times the sum of the covalent radii. A slab's gap and edges are those of the whole thin slab at its k-points, surface states and underside included, so they aren't the material's own. Where a molecule has no bound empty level, its LUMO is a state of its box. The dipole is the whole cell's, and is positive where its positive end is on top. Numbers differ from state to state. Positions are those of the reacting atom, its ligands and their bonded neighbours, or of the atoms around a vacancy, with the vacuum along +z.", "each": [{"state": "the starting surface", "formula": "Zr₃₃F₁₃₂", "other_starts_relaxed_by_dft_lie_higher_by_eV": [0.06], "bonded_neighbours_Å": {"Zr161": "F164 1.88, F146 2.00, F165 2.04, F162 2.07, F141 2.07, F163 2.08"}, "bonds_that_tie_it_to_the_surface_Å": {"Zr161": [2.0, 2.04, 2.07, 2.07, 2.08]}, "bader_charges_e": {"Zr161": 2.88}, "gap_eV": {"r²SCAN+rVV10": 5.35, "HSE06-D3(BJ)": 6.89}, "band_edges_from_the_vacuum_eV": {"r²SCAN+rVV10": {"highest_filled": -10.2, "lowest_empty": -4.84}, "HSE06-D3(BJ)": {"highest_filled": -11.37, "lowest_empty": -4.48}}, "dipole_e_Å": 0.36, "positions_Å": "F141 9.02 8.54 17.37; F146 10.94 7.50 18.76; Zr161 9.47 8.69 19.39; F162 7.69 9.72 19.18; F163 10.50 10.39 18.79; F164 9.75 8.88 21.24; F165 8.31 7.00 19.41"}, {"state": "the surface with 3 CH₃COO on its Zr atom and 3 F fewer", "formula": "Zr₃₃C₆H₉O₆F₁₂₉", "other_starts_relaxed_by_dft_lie_higher_by_eV": [0.17, 0.18, 0.26, 0.44], "bonded_neighbours_Å": {"Zr160": "F161 1.90, F146 2.09, F141 2.11, F162 2.16, O163 2.14, O173 2.19, O180 2.21"}, "bonds_that_tie_it_to_the_surface_Å": {"Zr160": [2.09, 2.11, 2.16]}, "ligands'_bonds_to_metal_atoms_Å": ["CH₃COO: O163–Zr160 2.14, O166–Zr26 2.13", "CH₃COO: O170–Zr23 2.06, O173–Zr160 2.19", "CH₃COO: O177–Zr21 2.03, O180–Zr160 2.21"], "rise_from_its_starting_place_Å": 0.57, "bader_charges_e": {"Zr160": 2.85, "O163": -1.27, "O166": -1.25, "O170": -1.25, "O173": -1.25, "O177": -1.28, "O180": -1.25, "sum over the ligands": -1.87}, "gap_eV": {"r²SCAN+rVV10": 4.13, "HSE06-D3(BJ)": 5.46}, "dipole_e_Å": 1.25}, {"state": "the surface with 4 CH₃COO on its Zr atom and 4 F fewer", "formula": "Zr₃₃C₈H₁₂O₈F₁₂₈", "other_starts_relaxed_by_dft_lie_higher_by_eV": [0.1, 0.2, 0.22], "bonded_neighbours_Å": {"Zr160": "F146 2.02, F161 2.11, F141 2.19, O183 2.16, O169 2.16, O176 2.18, O179 2.28, O162 2.29, C177 2.61"}, "bonds_that_tie_it_to_the_surface_Å": {"Zr160": [2.02, 2.11, 2.19]}, "ligands'_bonds_to_metal_atoms_Å": ["CH₃COO: O162–Zr23 2.49, O162–Zr160 2.29, C163–Zr23 2.72, O165–Zr23 2.16", "CH₃COO: O169–Zr160 2.16, O172–Zr21 2.11", "CH₃COO: O176–Zr160 2.18, C177–Zr160 2.61, O179–Zr160 2.28", "CH₃COO: O183–Zr160 2.16, O186–Zr26 2.10"], "rise_from_its_starting_place_Å": 0.45, "bader_charges_e": {"Zr160": 2.81, "O162": -1.27, "O165": -1.22, "O169": -1.27, "O172": -1.27, "O176": -1.23, "O179": -1.23, "O183": -1.26, "O186": -1.26, "sum over the ligands": -2.56}, "gap_eV": {"r²SCAN+rVV10": 4.16, "HSE06-D3(BJ)": 5.44}, "band_edges_from_the_vacuum_eV": {"r²SCAN+rVV10": {"highest_filled": -7.4, "lowest_empty": -3.25}, "HSE06-D3(BJ)": {"highest_filled": -8.29, "lowest_empty": -2.85}}, "dipole_e_Å": 1.71, "positions_Å": "Zr21 6.19 9.60 17.83; Zr23 11.26 11.20 17.03; Zr26 12.33 7.25 17.07; F141 8.20 9.17 18.38; F146 10.43 7.67 18.11; Zr160 9.57 8.28 19.84; F161 8.05 6.89 19.41; O162 10.33 10.34 19.17; C163 10.93 11.32 19.72; C164 10.89 11.60 21.18; O165 11.57 12.10 18.96; H166 10.36 10.82 21.73; H167 10.40 12.56 21.32; H168 11.91 11.70 21.54; O169 8.26 9.57 20.96; C170 7.20 10.23 20.78; C171 6.94 11.42 21.64; O172 6.32 9.95 19.90; H173 7.57 11.42 22.52; H174 5.88 11.47 21.90; H175 7.16 12.31 21.03; O176 9.37 7.31 21.78; C177 9.92 6.22 21.40; C178 9.94 5.01 22.26; O179 10.41 6.20 20.23; H180 10.90 4.50 22.16; H181 9.72 5.27 23.29; H182 9.18 4.33 21.88; O183 11.60 8.54 20.54; C184 12.72 8.08 20.18; C185 13.88 8.21 21.10; O186 12.93 7.51 19.07; H187 14.50 9.03 20.72; H188 13.56 8.44 22.11; H189 14.48 7.30 21.07"}, {"state": "CH₃COOH", "formula": "C₂H₄O₂", "bonded_neighbours_Å": {"H1": "O2 0.97"}, "bader_charges_e": {"H1": 0.59, "O5": -1.23}}, {"state": "HF", "formula": "HF", "bonded_neighbours_Å": {"H1": "F2 0.92"}, "bader_charges_e": {"H1": 0.72, "F2": -0.72}}, {"state": "the surface without its Zr atom and 4 F", "formula": "Zr₃₂F₁₂₈", "other_starts_relaxed_by_dft_lie_higher_by_eV": [0.28], "bonded_neighbours_Å": {"F141": "Zr21 1.88", "F160": "Zr23 1.87", "Zr21": "F141 1.88, F142 1.91, F114 2.12, F111 2.14, F127 2.17, F110 2.21, F128 2.25", "Zr30": "F147 1.87, F128 2.02, F117 2.04, F134 2.04, F139 2.05, F109 2.12", "Zr26": "F148 1.87, F118 2.07, F122 2.08, F120 2.08, F125 2.10, F126 2.15, F121 2.20", "Zr22": "8 F at 2.07 to 2.14"}, "gap_eV": {"r²SCAN+rVV10": 5.56, "HSE06-D3(BJ)": 7.06}, "dipole_e_Å": 0.02, "positions_Å": "Zr21 5.99 9.62 17.95; Zr22 8.85 8.41 15.14; Zr26 12.36 7.21 17.04; Zr30 7.30 5.73 17.91; F141 6.92 10.15 19.50; F160 11.33 11.30 18.92"}, {"state": "Zr(CH₃COO)₄", "formula": "ZrC₈H₁₂O₈", "bonded_neighbours_Å": {"Zr1": "8 O at 2.21 to 2.21, C24 2.57, C10 2.57, C3 2.57, C17 2.58"}, "bader_charges_e": {"Zr1": 2.71, "O2": -1.23, "O5": -1.25, "O9": -1.23, "O12": -1.25, "O16": -1.23, "O19": -1.25, "O23": -1.23, "O26": -1.25}, "homo_lumo_gap_eV": {"r²SCAN+rVV10": 4.83, "HSE06-D3(BJ)": 6.17}, "positions_Å": "Zr1 10.17 9.61 10.42; O2 11.65 8.42 9.29; C3 10.91 8.42 8.26; C4 11.31 7.73 7.00; O5 9.79 9.03 8.33; H6 11.22 8.42 6.17; H7 10.62 6.91 6.82; H8 12.33 7.36 7.08; O9 8.03 9.15 10.68; C10 8.29 7.98 11.10; C11 7.22 7.05 11.54; O12 9.52 7.63 11.16; H13 7.03 7.23 12.60; H14 6.29 7.26 11.00; H15 7.53 6.02 11.41; O16 11.78 9.36 11.92; C17 11.12 10.00 12.78; C18 11.64 10.21 14.16; O19 9.97 10.46 12.45; H20 12.70 9.97 14.21; H21 11.46 11.24 14.47; H22 11.09 9.56 14.84; O23 9.23 11.51 9.81; C24 10.36 12.03 9.55; C25 10.48 13.41 9.01; O26 11.40 11.32 9.76; H27 11.36 13.89 9.41; H28 9.58 13.98 9.22; H29 10.60 13.33 7.92"}, {"state": "ZrF₄", "formula": "ZrF₄", "bonded_neighbours_Å": {"Zr1": "F5 1.90, F3 1.90, F2 1.90, F4 1.90"}, "bader_charges_e": {"Zr1": 2.75, "F5": -0.69}}]}, "notes_on_the_results": {"doubts": ["In the surface with 3 CH₃COO on its Zr atom and 3 F fewer the ligands come within 2.8 Å of their periodic images, so its energy is that of a crowded layer."]}, "run_times": ["r²SCAN+rVV10 relaxation in our DFT code, with the learned potential PET-MAD choosing the steps, 15 runs (160 to 189 atoms): 61 to 368 s each on 16 vCPUs (AMD EPYC, AMD EPYC 9755, Intel Xeon, Intel Xeon 6975P-C).", "r²SCAN+rVV10 single point in our DFT code, with a search for lower electronic states, 15 runs (160 to 189 atoms): 142 to 844 s each on 16 vCPUs (AMD EPYC, AMD EPYC 9755, Intel Xeon, Intel Xeon 6975P-C, Intel Xeon Platinum 8488C).", "search for low forms with the learned potential PET-MAD and D3(BJ), 11 runs (160 to 189 atoms): 2,609 to 7,038 s each on 16 vCPUs (AMD EPYC, Intel Xeon).", "search for low forms with the learned potential PET-MAD and D3(BJ) (165 atoms): 3,458 s on 32 vCPUs (AMD EPYC).", "rev-vdW-DF2 single point in our DFT code, with a search for lower electronic states, 5 runs (160 to 189 atoms): 96 to 200 s each on 16 vCPUs (AMD EPYC, AMD EPYC 9755).", "RPBE single point in our DFT code, with a search for lower electronic states, 5 runs (160 to 189 atoms): 77 to 150 s each on 16 vCPUs (AMD EPYC, AMD EPYC 9755).", "HSE06-D3(BJ) single point in our DFT code, with a search for lower electronic states, 3 runs (165 to 189 atoms): 23 to 36 s each on one H100.", "ωB97M-V single point in our DFT code, with a search for lower electronic states, 3 runs (165 to 189 atoms): 79 to 87 s each on one H100.", "search for a molecule's low forms with the learned potential OrbMol-v2, 4 runs (2 to 29 atoms): 13 to 194 s each on 8 vCPUs (AMD EPYC, Intel Xeon).", "r²SCAN+rVV10 relaxation of a molecule in our DFT code, with the learned potential OrbMol-v2 choosing the steps, 4 runs (2 to 29 atoms): 12 to 80 s each on 16 vCPUs (AMD EPYC, Intel Xeon).", "r²SCAN+rVV10 single point of a molecule in our DFT code, with a search for lower electronic states, 3 runs (2 to 8 atoms): 32 to 44 s each on 8 vCPUs (AMD EPYC).", "rev-vdW-DF2 single point of a molecule in our DFT code, with a search for lower electronic states, 3 runs (2 to 8 atoms): 18 to 25 s each on 8 vCPUs (AMD EPYC).", "RPBE single point of a molecule in our DFT code, with a search for lower electronic states, 3 runs (2 to 8 atoms): 9 to 12 s each on 8 vCPUs (AMD EPYC).", "HSE06-D3(BJ) single point of a molecule in our DFT code, with a search for lower electronic states, 2 runs (2 to 8 atoms): 19 to 28 s each on 8 vCPUs (AMD EPYC).", "ωB97M-V single point of a molecule in our DFT code, with a search for lower electronic states, 2 runs (2 to 8 atoms): 66 to 117 s each on 8 vCPUs (AMD EPYC).", "HSE06-D3(BJ) single point in our DFT code, with a search for lower electronic states, 2 runs (160 atoms): 21 to 22 s each on one H200.", "ωB97M-V single point in our DFT code, with a search for lower electronic states, 2 runs (160 atoms): 59 to 61 s each on one H200.", "r²SCAN+rVV10 single point of a molecule in our DFT code, with a search for lower electronic states (29 atoms): 64 s on 16 vCPUs (AMD EPYC).", "rev-vdW-DF2 single point of a molecule in our DFT code, with a search for lower electronic states (29 atoms): 46 s on 16 vCPUs (AMD EPYC).", "RPBE single point of a molecule in our DFT code, with a search for lower electronic states (29 atoms): 28 s on 16 vCPUs (AMD EPYC).", "HSE06-D3(BJ) single point of a molecule in our DFT code, with a search for lower electronic states (29 atoms): 137 s on 16 vCPUs (Intel Xeon).", "a run of our DFT code that needed more memory (29 atoms): 333 s on 16 vCPUs (Intel Xeon).", "ωB97M-V single point of a molecule in our DFT code, with a search for lower electronic states (29 atoms): 597 s on 32 vCPUs (Intel Xeon).", "HSE06-D3(BJ) single point of a molecule in our DFT code, with a search for lower electronic states (5 atoms): 12 s on one H200.", "ωB97M-V single point of a molecule in our DFT code, with a search for lower electronic states (5 atoms): 14 s on one H200.", "r²SCAN+rVV10 single point of the bulk crystal in our DFT code, with a search for lower electronic states (30 atoms): 18 s on 16 vCPUs (AMD EPYC).", "rev-vdW-DF2 single point of the bulk crystal in our DFT code, with a search for lower electronic states (30 atoms): 11 s on 16 vCPUs (AMD EPYC).", "RPBE single point of the bulk crystal in our DFT code, with a search for lower electronic states (30 atoms): 10 s on 16 vCPUs (AMD EPYC).", "HSE06-D3(BJ) single point of the bulk crystal in our DFT code, with a search for lower electronic states (30 atoms): 23 s on one H200.", "ωB97M-V single point of the bulk crystal in our DFT code, with a search for lower electronic states (30 atoms): 36 s on one H200."]}